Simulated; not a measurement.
{"title": "Selective deposition: binding and first reactions of RuO₄ [ruthenium tetroxide] on amorphous Al₂O₃ with 7.2 F per nm²", "notation": "A star marks what is bound to the surface.", "series": [{"series": "Selective deposition: RuO₄ [ruthenium tetroxide] on each surface", "what_changes": "the surface"}, {"series": "Selective deposition: each precursor on amorphous Al₂O₃ with 7.2 F per nm²", "what_changes": "the precursor"}], "method": {"slab": "The slab was cut from a glass that the learned potential PET-MAD-S 1.6 quenched from the melt, and that r²SCAN+rVV10 relaxed to zero stress. Its lower part is held, and carries three split water molecules. That potential placed the water, and annealed the slab, and r²SCAN+rVV10 then chose among several forms. The top's F atoms took the places of the hydroxyls from four split water molecules. For this record DFT relaxed all but the 52 held atoms of the slab's 103 (Al₃₆H₆O₅₃F₈), in a periodic cell of 10.36 by 10.70 Å at 90° (1.11 nm²) that is 27.5 Å high.", "dft": "Plane-wave PAW DFT, with a cutoff of 570 eV (around which the plane waves fade out), the Γ point alone, Gaussian smearing of 0.01 eV and a dipole correction. Each gas is one molecule in a box, at the same cutoff. Structures were converged on r²SCAN+rVV10's own forces, to 0.03 eV/Å unless a doubt says otherwise, by our optimiser, in which a learned potential only chooses the next point. Each energy is then a single point with a search for lower electronic states, magnetic ones included. The values in HSE06-D3(BJ), optB88-vdW and rev-vdW-DF2 are such single points on r²SCAN+rVV10's structures, and not those methods' own minima or saddles. ωB97M-V was run only where r²SCAN+rVV10 gives the slab a gap of over 1.2 eV in all the states concerned.", "search_for_poses": "Poses of the whole molecule were proposed by the learned potential PET-MAD-S 1.6.0 and another learned potential, from 208 starts and by brief heating. DFT relaxed 7 of the lowest. The bound state is the lowest that stayed whole, of those and of the reactions' own starts, and a lower one may exist.", "search_for_reactions": "The sorts of reaction were chosen by rule, from the molecule's groups and the face's sites. Each was searched with the potential PET-MAD (PET-MAD-S 1.6, learned from r²SCAN without spin), with D3(BJ) added, from many docked starts at a few sites of each kind and from the lowest poses, by climbing from half-made bonds and by driving them. A second search with a learned potential proposed further paths. DFT followed the likeliest paths of the likeliest sorts, going by their tops and by how firmly their products are held. A product is its own path's, and a lower one may lie at another site. A saddle has a negative curvature in DFT, and was followed down on both sides. No barrier was searched for between the gas, the bound state and a path's own start. A lower path, or another reaction altogether, may exist.", "warnings": "The optimiser's points go through the program's interface for dynamics, which can warn of a trajectory's energy whenever the search jumps to an unrelated structure. A real change of electronic state at a given structure shows against its single point, and is then listed as a doubt.", "states": "All of these are r²SCAN+rVV10's, unless a key names another method. An atom's number is its place in the cell, and a bonded neighbour is any atom within about 1.3 times the sum of the covalent radii, which at a saddle can be a mere contact. Energies count from the surface before the step, with any arriving gas far away. An imaginary wavenumber is from DFT's curvature along a direction that the optimiser's model gave, so its size is a lower limit. A slab's gap and edges are those of the whole thin slab at its k-points, surface states and underside included, so they aren't the material's own. Where a molecule has no bound empty level, its LUMO is a state of its box. The dipole is the whole cell's, and is positive where its positive end is on top. Lists of vibrations hold the other atoms still, and so can give a smaller imaginary one. Positions are those of the molecule and the atoms that hold it, with the vacuum along +z."}, "known_errors": ["This method's transition states missed our check against measurements: r²SCAN+rVV10 put 18 of 19, mostly of small molecules on silicon and metals, lower against the gas than experiments do, and was off by 0.38 eV on average (76% of their mean size, or 3.7 decades in a rate at 250 °C), and rev-vdW-DF2 by 0.30 eV (59%). A second check judged r²SCAN+rVV10's mean errors by pass marks that we fixed beforehand. Its measurements are mostly of small molecules, and its desorptions mostly of weakly bound ones, near 200 K. The 55 free-energy barriers to desorption from metals were 22% off, mostly too high, which passes, but is no better than guessing one value for all (rev-vdW-DF2 was 30% off, mostly too low, and misses). Without Au and Ag r²SCAN+rVV10's error is 32%, which would miss. The 31 on bare oxides and graphite were 18% off, which passes (rev-vdW-DF2 was 29% off, and misses). The 20 prefactors of desorption were 1.5 decades off, mostly too high, which only just passes, but is no better than guessing one value for all. The 16 free-energy barriers to a first reaction on metals were 26% off, mostly too low, which misses (rev-vdW-DF2 was 26% off, mostly too low, and misses). The 14 free-energy barriers to a layer's decomposition on metals were 51% off, mostly too high, which misses, and is no better than guessing one value for all (rev-vdW-DF2 was 50% off, and misses). The worst was four times too high, in a perfect layer that left its fragments no free site, and 3 more layers gave no value. The 10 chances that a precursor reacts at a collision were 4.2 decades off, too high in 8, which misses, and is no better than guessing one value for all (rev-vdW-DF2 was 4.0 decades off, too high in 8, and misses). About half of those references are our estimates from the dose that saturates a face, whereas the calculation is for its best site. The 12 chances that H₂ or CH₄ reacts at a collision with a metal were 1.6 decades off, too high in 12, which passes (rev-vdW-DF2 was 1.0 decades off, too high in 10, and passes). The 43 full layers' densities were 27% off, which misses. On metals the outcome was right for 42 of 43 molecules that react on heating, and 18 of 27 that leave whole, which misses. Another 5 of its slowest cases hadn't ended. No rate was checked for a precursor of Mo, Ru or Hf, on a native oxide, or for any precursor on a layer.", "In r²SCAN+rVV10, 39 bound states moved by 0.02 eV on average (1% of the binding), and by 0.2 eV at most. The tops of 34 fastest reactions moved by 0.11 eV (11% of the barrier): four were lower by 0.1 to 0.5 eV, and three were higher, the worst by 0.8 and 1.2 eV. Once a slower reaction's top fell by 0.5 eV, which made it the fastest. Both searches share their potentials and their rules for sites, so they can miss the same path.", "Outside the rates, energies are electronic ones, extrapolated to no smearing, with no zero-point, thermal or entropy terms and no spin–orbit coupling. They hold for this slab and coverage, and the slab's size wasn't varied for this case.", "The face is one ideal slab, without steps, defects or impurities other than any that its description names, and it carries one such molecule in each cell.", "These are calculated steps on ideal slabs, and no forecast of whether or where a film grows, even where the methods agree. A rule that we built on such steps called 22 of 50 published cases of selective deposition rightly (44%), where always saying “no selectivity” gets 25.", "The fluorinated Al₂O₃ slab isn't in its lowest form. The values here count from the slab as it was prepared, unless they say otherwise."], "doubts": ["This is one patch of 1.1 nm² of one glass, whose sites differ from each other and from other patches'."], "binding": {"value": {"quantity": "adsorption energy, which is negative where it binds. With its sign turned it's the barrier to desorption, if none lies in the way of adsorption", "eV": {"r²SCAN+rVV10": -0.94, "HSE06-D3(BJ)": -0.91, "optB88-vdW": -0.9, "rev-vdW-DF2": -0.76}, "agreement": "The slab's 4 methods with dispersion agree on the sign, and span 0.18 eV, or 19% of r²SCAN+rVV10's value."}, "relaxed_poses_above_the_lowest_in_r²SCAN+rVV10_eV": "0.00, 0.00, 0.00, 0.06, 0.09, 0.27, 0.27. These are the relaxations' own energies, before any search for a lower magnetic state.", "held_by": "1 bond between its O and the face's Al", "shortest_distances_Å": {"its O to the face's Al": 1.98}, "states": {"the surface alone": {"bonded_neighbours_Å": {"Al89": "F71 1.79, O81 1.80, O78 1.88, O90 1.88, O56 1.88"}, "bader_charges_e": {"Al89": 2.6}, "gap_eV": {"r²SCAN+rVV10": 4.51, "HSE06-D3(BJ)": 5.56}, "band_edges_from_the_vacuum_eV": {"r²SCAN+rVV10": {"highest_filled": -8.38, "lowest_empty": -3.87}, "HSE06-D3(BJ)": {"highest_filled": -9.28, "lowest_empty": -3.71}}, "dipole_e_Å": -1.35}, "the free molecule": {"bonded_neighbours_Å": {"Ru104": "O108 1.68, O105 1.68, O107 1.68, O106 1.68", "O108": "Ru104 1.68"}, "bader_charges_e": {"Ru104": 2.42, "O108": -0.61}, "homo_lumo_gap_eV": {"r²SCAN+rVV10": 3.5, "HSE06-D3(BJ)": 4.49}}, "the bound molecule": {"bonded_neighbours_Å": {"Al89": "O81 1.83, O90 1.88, O78 1.92, O108 1.98, O56 2.04, F71 1.83", "Ru104": "O106 1.67, O105 1.67, O107 1.67, O108 1.73", "O108": "Ru104 1.73, Al89 1.98"}, "bader_charges_e": {"Al89": 2.61, "Ru104": 2.44, "O108": -0.87, "sum over the atoms from the gas": -0.02}, "gap_eV": {"r²SCAN+rVV10": 1.16, "HSE06-D3(BJ)": 2.16}, "dipole_e_Å": -0.9}}, "vibrations": {"method": "r²SCAN+rVV10, harmonic, with imaginary wavenumbers written as negative", "moving_atoms": "O4Ru", "zero_point_energy_less_the_reactants_eV": 0.03, "wavenumbers_per_cm": [1007, 1000, 988, 904, 402, 360, 354, 343, 327, 162, 121, 75, 67, 42, 23]}, "positions_Å": "O56 8.61 5.90 13.54; F71 9.02 6.74 15.86; O78 6.49 7.06 14.80; O81 6.17 4.64 14.99; Al89 7.67 5.64 15.32; O90 8.72 4.09 15.41; Ru104 6.94 7.18 18.26; O105 6.04 8.35 17.48; O106 8.42 7.80 18.69; O107 6.12 6.69 19.65; O108 7.12 5.81 17.22"}, "reactions": [{"sort": "insertion of its Ru=O into the face's bond to F", "equation": "F* + RuO₄ → RuO₄F*, bound by one of its O in the place of that F", "reacting_bonds": {"where_the_path's_search_began": "at a F atom bonded to one Al", "bonds_to_form": ["Ru104–F102", "O107–Al75"], "bonds_to_break": ["F102–Al75"]}, "outcome": "One saddle was found on the path.", "values": [{"quantity": "barrier, from the bound molecule to the highest saddle", "eV": {"r²SCAN+rVV10": 1.01, "HSE06-D3(BJ)": 1.1, "optB88-vdW": 1.05, "rev-vdW-DF2": 1.06}, "agreement": "The slab's 4 methods with dispersion span 0.09 eV, or 9% of r²SCAN+rVV10's value."}, {"quantity": "energy of the highest saddle, from the reactants apart", "eV": {"r²SCAN+rVV10": 0.07, "HSE06-D3(BJ)": 0.19, "optB88-vdW": 0.15, "rev-vdW-DF2": 0.3}, "agreement": "The slab's 4 methods with dispersion agree on the sign, and span 0.23 eV, about a value near zero."}, {"quantity": "reaction energy with all the products on the surface, from the reactants apart", "eV": {"r²SCAN+rVV10": -0.24, "HSE06-D3(BJ)": -0.1, "optB88-vdW": -0.17, "rev-vdW-DF2": 0.01}, "agreement": "The slab's 4 methods with dispersion lie on both sides of zero, and span 0.25 eV, or 104% of r²SCAN+rVV10's value."}], "states": [{"state": "the path's start", "is": "a minimum", "energy_eV": -0.59, "lengths_Å": {"Ru104–F102": 2.68, "O107–Al75": 3.21, "F102–Al75": 1.67}, "bonded_neighbours_Å": {"Al75": "F102 1.67, F100 1.71, O90 1.78, O77 1.82", "F102": "Al75 1.67", "Ru104": "O108 1.67, O106 1.68, O107 1.68, O105 1.71", "O107": "Ru104 1.68"}, "bader_charges_e": {"Al75": 2.6, "F102": -0.88, "Ru104": 2.45, "O107": -0.6, "sum over the atoms from the gas": -0.05}, "gap_eV": {"r²SCAN+rVV10": 1.96, "HSE06-D3(BJ)": 3.0}, "dipole_e_Å": -1.15, "other_bonds_since_the_reactants": "Al80–O105 formed"}, {"state": "the saddle", "is": "a saddle", "energy_eV": 0.07, "lengths_Å": {"Ru104–F102": 2.47, "O107–Al75": 1.89, "F102–Al75": 2.23}, "angles_deg": {"Al75–F102–Ru104": 86, "F102–Al75–O107": 72}, "imaginary_wavenumber_per_cm": 127, "bonded_neighbours_Å": {"Al75": "F100 1.71, F102 2.23, O90 1.79, O77 1.80, O107 1.89", "F102": "Al63 1.92, Al75 2.23", "Ru104": "O108 1.67, O105 1.67, O106 1.67, O107 1.75", "O107": "Ru104 1.75, Al75 1.89"}, "bader_charges_e": {"Al75": 2.6, "F102": -0.88, "Ru104": 2.46, "O107": -0.93, "sum over the atoms from the gas": -0.05}, "gap_eV": {"r²SCAN+rVV10": 0.83, "HSE06-D3(BJ)": 1.84}, "dipole_e_Å": -0.74, "other_bonds_since_the_reactants": "Al63–F102 formed"}, {"state": "the path's end", "is": "a minimum", "energy_eV": -0.24, "lengths_Å": {"Ru104–F102": 2.33, "O107–Al75": 1.84, "F102–Al75": 3.14}, "bonded_neighbours_Å": {"Al75": "F100 1.66, O90 1.75, O77 1.80, O107 1.84", "F102": "Al63 1.85, Al68 2.39, Ru104 2.33", "Ru104": "O108 1.67, O105 1.67, O106 1.67, O107 1.76, F102 2.33", "O107": "Ru104 1.76, Al75 1.84"}, "bader_charges_e": {"Al75": 2.59, "F102": -0.86, "Ru104": 2.48, "O107": -0.98, "sum over the atoms from the gas": -0.06}, "gap_eV": {"r²SCAN+rVV10": 1.17, "HSE06-D3(BJ)": 2.19}, "dipole_e_Å": -0.95, "other_bonds_since_the_reactants": "Al63–F102 and Al68–F102 formed, and Al84–F100 parted"}], "vibrations_at_its_top": {"method": "r²SCAN+rVV10, harmonic, with imaginary wavenumbers written as negative", "moving_atoms": "AlF2O5Ru", "zero_point_energy_less_the_reactants_eV": 0.02, "wavenumbers_per_cm": [998, 993, 981, 863, 723, 708, 659, 509, 475, 447, 378, 366, 355, 347, 333, 287, 249, 229, 224, 212, 164, 115, 96, 72, 57, 30, -66]}, "positions_Å": {"the saddle": "Al63 10.87 1.21 13.87; Al75 9.44 2.55 16.02; O77 9.28 1.16 14.87; O90 8.78 4.07 15.37; F100 8.36 1.80 17.11; F102 11.47 1.71 15.63; Ru104 11.98 2.30 17.97; O105 13.40 2.70 17.19; O106 12.15 2.82 19.55; O107 10.59 3.19 17.37; O108 11.75 0.65 18.03", "the path's end": "Al63 10.96 1.24 13.92; Al68 13.86 2.31 14.11; Al75 9.19 2.66 16.13; O77 9.41 1.21 15.09; O90 8.71 4.16 15.37; F100 8.24 2.16 17.39; F102 12.02 1.51 15.41; Ru104 11.98 1.96 17.70; O105 13.55 2.36 17.27; O106 11.89 2.34 19.32; O107 10.77 3.02 16.99; O108 11.68 0.32 17.62"}}], "rates": {"about": "Rates are by transition-state theory, from each named method's energies on r²SCAN+rVV10's structures, with a value for each temperature. The spread is the range of the methods' logarithms. rev-vdW-DF2 and optB88-vdW are close kin, so their agreement shows little. Gases are ideal, with their translation, rigid rotation, symmetry number and spin. Calculated vibrations are r²SCAN+rVV10's harmonic ones, of the whole molecule and of the surface's light atoms that it engages. A small imaginary one counts as real, and any under 50 cm⁻¹ is raised to that. Every site is taken to cover 0.2 nm², to match the calculated one, to ignore its neighbours and to trap each molecule that strikes it while it's empty. Desorption follows from that by detailed balance. “At once” marks a constant over kT/h, about 10¹³ s⁻¹, where this theory fails and no spread is given. A reaction's rate is how fast an unreacted site is converted for good, if that were its only reaction. A product can fall back until its by-product leaves, or until a further step uses it up, which is assumed to take a second. Only the time that a site spends unreacted is counted, so a rate can exceed that step's. The rate includes the wait for a molecule, so it can't exceed the collisions, and methods that all reach that limit may still differ on the barrier. Tunnelling, other conformers and a weakly bound molecule's free gliding are left out, so the spread isn't the whole error. These are single steps on an ideal face, and not rates of growth.", "celsius": [150, 250, 350, 450], "gas_pressure_Pa": 10, "log10_collisions_with_a_site_per_second": [4.3, 4.3, 4.2, 4.2], "the_whole_molecule": {"vibrations": "calculated", "entropy_of_adsorption_J_per_mol_K_at_250_C_and_1_bar": -153, "desorption": {"log10_prefactor_per_second_at_250_C": 16.0, "arrhenius_activation_energy_eV_at_250_C": {"r²SCAN+rVV10": 0.83, "rev-vdW-DF2": 0.64, "optB88-vdW": 0.79, "HSE06-D3(BJ)": 0.8}, "log10_rate_constant_per_second": {"r²SCAN+rVV10": [6.1, 8.0, 9.3, 10.2], "rev-vdW-DF2": [8.4, 9.9, 10.8, 11.5], "optB88-vdW": [6.6, 8.5, 9.7, 10.5], "HSE06-D3(BJ)": [6.5, 8.4, 9.6, 10.4], "spread": [2.3, 1.9, 1.5, 1.3]}}, "log10_share_of_sites_taken_if_it_did_not_react": {"r²SCAN+rVV10": [-1.8, -3.8, -5.1, -6.0], "rev-vdW-DF2": [-4.1, -5.6, -6.6, -7.3], "optB88-vdW": [-2.3, -4.2, -5.4, -6.3], "HSE06-D3(BJ)": [-2.2, -4.1, -5.4, -6.2], "spread": [2.3, 1.8, 1.5, 1.3]}}, "reactions": [{"equation": "F* + RuO₄ → RuO₄F*, bound by one of its O in the place of that F", "note": "By r²SCAN+rVV10 at 150 °C its product mostly falls back, so its rate rests on the assumed further step, and would be higher if that is quicker.", "vibrations": "calculated", "over_its_transition_state_from_the_bound_molecule": {"log10_prefactor_per_second_at_250_C": 12.1, "arrhenius_activation_energy_eV_at_250_C": {"r²SCAN+rVV10": 1.0, "rev-vdW-DF2": 1.05, "optB88-vdW": 1.04, "HSE06-D3(BJ)": 1.09}, "log10_rate_constant_per_second": {"r²SCAN+rVV10": [0.2, 2.5, 4.0, 5.1], "rev-vdW-DF2": [-0.4, 2.0, 3.6, 4.8], "optB88-vdW": [-0.3, 2.1, 3.7, 4.9], "HSE06-D3(BJ)": [-0.9, 1.6, 3.3, 4.5], "spread": [1.1, 0.9, 0.7, 0.6]}}, "log10_reverse_rate_constant_per_second": {"r²SCAN+rVV10": [9.4, 10.1, 10.5, 10.9], "rev-vdW-DF2": [9.6, 10.2, 10.7, 11.0], "optB88-vdW": [9.3, 10.0, 10.5, 10.8], "HSE06-D3(BJ)": [9.6, 10.2, 10.7, 11.0], "spread": [0.3, 0.2, 0.2, 0.2]}, "log10_rate_of_first_reaching_its_product_per_site_per_second": {"r²SCAN+rVV10": [-1.6, -1.3, -1.1, -0.9], "rev-vdW-DF2": [-4.4, -3.6, -3.0, -2.5], "optB88-vdW": [-2.6, -2.1, -1.7, -1.5], "HSE06-D3(BJ)": [-3.1, -2.5, -2.0, -1.7], "spread": [2.8, 2.3, 1.9, 1.6]}, "log10_rate_per_site_per_second": {"r²SCAN+rVV10": [-11.0, -11.4, -11.6, -11.8], "rev-vdW-DF2": [-14.0, -13.8, -13.6, -13.5], "optB88-vdW": [-11.9, -12.1, -12.2, -12.3], "HSE06-D3(BJ)": [-12.7, -12.7, -12.7, -12.7], "spread": [3.0, 2.4, 2.0, 1.7]}}]}, "run_times": ["placing of the adsorbate's starts, by geometry alone: 2 s on 4 vCPUs (Intel Xeon).", "relaxations with a learned potential, and not DFT, 2 runs (108 atoms): 2 to 28 s each on one shared H100.", "anneals by molecular dynamics, and relaxations with a learned potential, and not DFT, 2 runs (108 atoms): 33 to 55 s each on one shared H100.", "search for poses with the learned potential PET-MAD-S 1.6.0 and D3 (108 atoms): 1,511 s on 16 vCPUs (AMD EPYC).", "r²SCAN+rVV10 relaxation, with the learned potential PET-MAD choosing the steps, 12 runs (103 to 108 atoms): 44 to 219 s each on 16 vCPUs (AMD EPYC, Intel Xeon).", "r²SCAN+rVV10 single point, with a search for lower electronic states, 10 runs (103 to 108 atoms): 73 to 297 s each on 16 vCPUs (AMD EPYC, Intel Xeon).", "r²SCAN+rVV10 relaxation of a molecule in the DFT code, with the learned potential PET-MAD choosing the steps (5 atoms): 20 s on 8 vCPUs (AMD EPYC).", "r²SCAN+rVV10 single point of a molecule in the DFT code, with a search for lower electronic states (5 atoms): 37 s on 8 vCPUs (AMD EPYC).", "search for the step's paths with the learned potential PET-MAD and D3(BJ) (108 atoms): 6,919 s on 16 vCPUs (AMD EPYC).", "first guesses at the step's saddles with the learned potential PET-MAD and D3(BJ) (108 atoms): 453 s on 16 vCPUs (AMD EPYC).", "searches for saddles and their ends with a learned potential, and not DFT, 3 runs (108 atoms): 17 to 234 s each on one shared H100.", "turning groups about their bonds, with no energies: 3 s on 4 vCPUs (Intel Xeon).", "checks of the proposed structures with the learned potential PET-MAD and D3(BJ) (108 atoms): 181 s on 8 vCPUs (AMD EPYC).", "r²SCAN+rVV10 search for saddles and their ends in the DFT code, with the learned potential PET-MAD choosing the steps (108 atoms): 1,596 s on 32 vCPUs (Intel Xeon).", "rev-vdW-DF2 single point of a molecule in the DFT code, with a search for lower electronic states (5 atoms): 24 s on 8 vCPUs (Intel Xeon).", "optB88-vdW single point of a molecule in the DFT code, with a search for lower electronic states (5 atoms): 24 s on 8 vCPUs (Intel Xeon).", "HSE06-D3(BJ) single point of a molecule in the DFT code, with a search for lower electronic states (5 atoms): 30 s on 8 vCPUs (Intel Xeon).", "rev-vdW-DF2 single point, with a search for lower electronic states, 2 runs (103 to 108 atoms): 25 to 55 s each on 16 vCPUs (AMD EPYC, Intel Xeon).", "optB88-vdW single point, with a search for lower electronic states, 2 runs (103 to 108 atoms): 53 to 83 s each on 16 vCPUs (AMD EPYC, Intel Xeon).", "HSE06-D3(BJ) single point, with a search for lower electronic states, 2 runs (103 to 108 atoms): 142 to 638 s each on 16 vCPUs (AMD EPYC, Intel Xeon).", "rev-vdW-DF2 single points on 3 structures in the DFT code, with a search for lower electronic states (108 atoms): 126 s on 16 vCPUs (AMD EPYC).", "optB88-vdW single points on 3 structures in the DFT code, with a search for lower electronic states (108 atoms): 495 s on 16 vCPUs (Intel Xeon).", "HSE06-D3(BJ) single points on 3 structures in the DFT code, with a search for lower electronic states (108 atoms): 2,747 s on 16 vCPUs (Intel Xeon).", "r²SCAN+rVV10 force constants by finite differences in the DFT code, 5 runs (103 to 108 atoms): 190 to 791 s each on 16 vCPUs (AMD EPYC, Intel Xeon).", "r²SCAN+rVV10 force constants by finite differences in the DFT code (5 atoms): 130 s on 8 vCPUs (Intel Xeon)."]}